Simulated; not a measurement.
{"property": "core-level binding energies and their shifts (XPS)", "surface": "bare Co(0001)", "species": "MeCHO (acetaldehyde), adsorbed whole. 1 of its C is bonded to 1 Co of the surface; its O is bonded to 3 Co of the surface.", "structure_from": "r²SCAN+rVV10 in our DFT code relaxed it, after a search with a learned potential. It's the lowest structure found in which the adsorbate stays whole, and its reactions, which may lead lower, weren't searched for. In that functional it lies at -1.24 eV from the clean slab and the free adsorbate.", "series": ["Core levels after adsorption of aldehydes and ketones on bare Co(0001), changing the groups on the carbonyl", "Core levels after adsorption of MeCHO on the close-packed faces of bare metals, changing the metal", "Core levels after adsorption of MeCHO on the metals, nitrides and oxides that meet in selective deposition, changing the surface"], "slab": "The slab was cut from the bulk crystal, with 4 atomic layers. The lowest 2 are held at the bulk's places. Here its cell has 64 Co, 2 C, O and 4 H in all, on 0.84 nm², which makes 1.19 of the added species per nm².", "definition": "A binding energy is the energy that takes one electron out of that atom's core shell, with the other electrons relaxed and the nuclei held, as in the main line of an X-ray photoelectron spectrum (XPS). It counts from the Fermi level. For a shift from a gas, the clean face's work function is added. A shift is this line less the other, so that a positive one is a higher binding energy. Its initial-state part is the change in the depth of the shell's Kohn–Sham level without a hole, and its final-state part is the rest, which is negative where the hole is better screened. Satellites, multiplets and vibrations are left out.", "method": "Plane-wave PAW DFT in VASP 6.6.1, in r²SCAN, RPBE and PBEsol, all on that one structure, with a cutoff of 450 eV, real-space projectors, Gaussian smearing of 0.15 eV, a shifted 3×3 mesh, and the Coulomb kernel cut off across the vacuum. The PAW files are Co, C, O and H. Each energy is the difference of two self-consistent total energies, with and without the hole (ΔSCF). The hole is spherical and has no spin, and the rest of the core is frozen. The runs are spin-polarised, with a free moment. The electron goes to the Fermi level. Our own classical correction, for a charge and its mirror image with the calculated dipole, takes out the repulsion of the hole's periodic images. Charges are Bader's, from critic2, and count the hole's own. They're only a rough guide to a shift, since a hole makes its atom's basin swell, and the border between two atoms of one element moves easily. So a species' gain of Bader electrons overstates what the hole draws from the slab, most of all where its atom is bonded to the surface. A bond here is a distance within about 0.4 Å of the sum of two covalent radii.", "scale": "The calculation gives only differences, so each functional is made to match one measured line of each element, which no shift depends on: O 1s at 539.9 eV in H2O gas (as given by Ozaki et al., 2016); C 1s at 290.84 eV in CH4 gas (as given by Wang and Chong, 2025); Co 2p3/2 at 778.06 eV from the Fermi level in CoTe₂ (as given by Shelke et al., 2025).", "known_errors": "Our lab check was on faces of metals, clean and with atoms or small molecules. r²SCAN missed 19 measured shifts of the substrate's own top atoms by 0.07 eV on average, or 20% of their mean size (RPBE by 0.06 eV and PBEsol by 0.06 eV), and by 0.1 at most, and had the right sign in 15 of the 15 of 0.2 eV or more. It missed 34 binding energies by 0.20 eV on average, or 0.05% (RPBE by 0.26 eV and PBEsol by 0.27 eV), and by 0.7 at most. In a change of those from one species or surface to another it missed by 0.29 eV, or 23% of the changes' mean size. That met our own marks. The scale of Co is set in a metallic crystal, and carries over to other materials less well. On such scales r²SCAN's binding energies of gases were off from measurements by -0.1 to +0.1 eV for Sn, -1.2 to -0.3 eV for Ti, -1.1 to -0.3 eV for Cr, +0.3 to +0.4 eV for Fe and +0.2 to +0.9 eV for Co (at most 0.3%), and no other element was tested. A distance between such a line and another element's has that error too, and shifts between like compounds should be surer. On the molecules by which we chose the PAW files, r²SCAN's shifts differed on average from those of all-electron PySCF, whose whole core relaxes, by 0.03 eV for O (2%; 8 molecules; 0.05 eV in the final-state part alone), 0.05 eV for C (1%; 10 molecules; 0.03 eV in the final-state part alone) and 0.04 eV for Co (5%; 2 molecules; 0.17 eV in the final-state part alone). In tests on Al, Cu or Ru, a line moved by 0.02 eV on average and 0.07 at most with the holes twice as far apart, at the same coverage (6 holes, in PBEsol); by 0.01 eV on average and 0.02 at most with a finer k-mesh (6 holes, in PBEsol); by 0.04 eV on average and 0.14 at most with a cutoff of 600 eV and exact projectors (6 holes, in r²SCAN). At the top of a tall species the holes' distance moved one by 0.11 eV. No thicker slab of a metal was tested. No shift of a surface species from a free molecule was checked against measurements, and such a one also has the error of the face's vacuum level. The lines are for this coverage, and include the field of the species in the other cells. In three PBEsol tests outside metals, a quarter of the coverage moved a line by 0.14 to 0.37 eV, or 14 to 27% of the species' change to the vacuum level. A line also depends on its structure: bonds 0.02 Å shorter moved one molecule's Hf 4f by 0.22 eV.", "substrate": {"about": "Its own lines are of a hole in a supercell of 36 atoms of the bulk crystal, at the slab's calculated lattice. The scales' crystals have lattices of their own, so even a pure metal's line can differ a little from the one that sets its scale.", "binding_energy_eV": {"Co 2p3/2": {"r²SCAN": 778.42, "RPBE": 778.29, "PBEsol": 778.35}}, "clean_face's_work_function_eV": {"r²SCAN": 5.01, "RPBE": 4.78, "PBEsol": 5.1}, "work_function_with_the_species_in_r²SCAN_eV": 4.28}, "lines": [{"line": "O 1s", "atom": "O1", "which_is": "O in MeCHO, bonded to C, and to 3 Co of the surface", "atoms_like_it_with_itself": 1, "bond_lengths_ang": {"C": [1.37], "surface Co": [2.01, 2.02, 2.06]}, "height_over_the_clean_face's_outermost_heavy_atom_ang": 1.5, "binding_energy_eV": {"r²SCAN": 531.35, "RPBE": 531.44, "PBEsol": 531.64}, "shifts": [{"from": "free MeCHO's O bonded to C", "eV": {"r²SCAN": -2.09, "RPBE": -2.21, "PBEsol": -1.82}, "initial-state_part_in_r²SCAN_eV": 2.29, "final-state_part_in_r²SCAN_eV": -4.38}], "in_r²SCAN": {"bader_charge_without_and_with_the_hole_e": [-1.13, -0.75], "species'_gain_of_bader_electrons_with_the_hole": 0.77, "correction_for_the_hole's_images_already_included_eV": 0.0}}, {"line": "C 1s", "atom": "C2", "which_is": "C in MeCHO, bonded to H, O and C, and to Co of the surface", "atoms_like_it_with_itself": 1, "bond_lengths_ang": {"H": [1.09], "O": [1.37], "C": [1.49], "surface Co": [1.99]}, "height_over_the_clean_face's_outermost_heavy_atom_ang": 2.1, "binding_energy_eV": {"r²SCAN": 284.7, "RPBE": 284.83, "PBEsol": 284.97}, "shifts": [{"from": "free MeCHO's C bonded to H, O and C", "eV": {"r²SCAN": -4.35, "RPBE": -4.25, "PBEsol": -3.94}, "initial-state_part_in_r²SCAN_eV": 0.46, "final-state_part_in_r²SCAN_eV": -4.81}], "in_r²SCAN": {"bader_charge_without_and_with_the_hole_e": [0.42, -0.55], "species'_gain_of_bader_electrons_with_the_hole": 0.93, "correction_for_the_hole's_images_already_included_eV": -0.01}}, {"line": "C 1s", "atom": "C3", "which_is": "C in MeCHO, bonded to 3 H and C", "atoms_like_it_with_itself": 1, "bond_lengths_ang": {"H": [1.09, 1.1, 1.1], "C": [1.49]}, "height_over_the_clean_face's_outermost_heavy_atom_ang": 2.9, "binding_energy_eV": {"r²SCAN": 284.52, "RPBE": 284.56, "PBEsol": 284.47}, "shifts": [{"from": "free MeCHO's C bonded to 3 H and C", "eV": {"r²SCAN": -1.94, "RPBE": -2.07, "PBEsol": -1.9}, "initial-state_part_in_r²SCAN_eV": 0.66, "final-state_part_in_r²SCAN_eV": -2.6}], "in_r²SCAN": {"bader_charge_without_and_with_the_hole_e": [0.0, -1.12], "species'_gain_of_bader_electrons_with_the_hole": 0.59, "correction_for_the_hole's_images_already_included_eV": -0.07}}, {"line": "Co 2p3/2", "atom": "Co4", "which_is": "surface Co bonded to 9 Co, and to C and O of the species", "atoms_like_it_with_itself": 1, "bond_lengths_ang": {"Co": "2.42 to 2.56", "species C": [1.99], "species O": [2.06]}, "height_over_the_clean_face's_outermost_heavy_atom_ang": 0.1, "doubt": "The atom has a moment, so its measured line is split by the hole's spin, and this is only about the mean of those parts.", "binding_energy_eV": {"r²SCAN": 778.42, "RPBE": 778.29, "PBEsol": 778.32}, "shifts": [{"from": "the substrate's own line", "eV": {"r²SCAN": 0.0, "RPBE": 0.0, "PBEsol": -0.03}, "initial-state_part_in_r²SCAN_eV": -0.15, "final-state_part_in_r²SCAN_eV": 0.15}], "in_r²SCAN": {"bader_charge_without_and_with_the_hole_e": [0.12, 0.0], "moment_without_and_with_the_hole_muB": [1.5, 0.29], "correction_for_the_hole's_images_already_included_eV": 0.0}}, {"line": "Co 2p3/2", "atom": "Co5", "which_is": "surface Co bonded to 9 Co, and to O of the species", "atoms_like_it_with_itself": 2, "bond_lengths_ang": {"Co": "2.42 to 2.56", "species O": [2.02]}, "height_over_the_clean_face's_outermost_heavy_atom_ang": 0.1, "doubt": "The atom has a moment, so its measured line is split by the hole's spin, and this is only about the mean of those parts.", "binding_energy_eV": {"r²SCAN": 778.32, "RPBE": 778.15, "PBEsol": 778.19}, "shifts": [{"from": "the substrate's own line", "eV": {"r²SCAN": -0.1, "RPBE": -0.15, "PBEsol": -0.16}, "initial-state_part_in_r²SCAN_eV": -0.11, "final-state_part_in_r²SCAN_eV": 0.01}], "in_r²SCAN": {"bader_charge_without_and_with_the_hole_e": [0.18, 0.04], "moment_without_and_with_the_hole_muB": [1.91, 0.58], "correction_for_the_hole's_images_already_included_eV": -0.01}}], "agreement_of_the_functionals": {"shifts_whose_sign_they_agree_on": 3, "shifts_whose_sign_they_disagree_on": 0, "other_shifts_within_0.1_eV_of_zero_in_one_or_more": 2, "their_mean_span": "0.21 eV, or 12% of the shifts' mean size"}, "clean_face's_top_atoms'_binding_energies_in_r²SCAN_eV": ["Co bonded to 9 Co, 0.0 Å deep: 778.28", "Co bonded to 12 Co, 1.9 Å deep: 778.47"], "structure": {"about": "In Å, with z along the outward normal. The atoms with lines are numbered, and the rest of the species and the slab's nearest atoms follow.", "cell_ang": [[9.853, 0.0, 0.0], [-4.927, 8.533, 0.0], [0.0, 0.0, 20.0]], "atoms": ["O1 0.00 0.00 0.00", "C2 1.07 -0.61 0.60", "C3 0.77 -1.80 1.45", "Co4 1.34 -0.77 -1.36", "Co5 -1.22 -0.77 -1.41", "H 0.33 -1.47 2.41", "H 1.68 -2.35 1.67", "H 0.06 -2.48 0.97", "H 1.77 0.11 1.03", "Co 0.06 1.44 -1.41", "Co 2.53 -2.88 -1.50", "Co 3.76 -0.75 -1.50", "Co -3.64 -0.75 -1.50", "Co -2.41 -2.88 -1.50", "Co -2.40 -0.03 -3.41", "Co -1.18 -2.15 -3.41", "Co 0.05 -0.03 -3.36", "Co 1.28 -2.15 -3.40", "Co 2.50 -0.04 -3.40", "Co 0.05 -2.91 -1.51", "Co 2.55 1.41 -1.51", "Co -2.44 1.41 -1.50", "Co -3.64 -2.16 -3.42", "Co 3.75 -2.17 -3.42", "Co -1.17 2.10 -3.41", "Co 1.28 2.10 -3.41"]}, "run_times": ["the ground state of a slab in VASP, in PBEsol and then RPBE and then r²SCAN (71 atoms): 4,583 s on 16 vCPUs (AMD EPYC).", "a core hole of a slab in VASP, in PBEsol and then RPBE and then r²SCAN, 5 runs (71 atoms): 4,128 to 8,196 s each on 16 vCPUs (Intel Xeon)."]}